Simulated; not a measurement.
{"material": "amorphous HfTiO₄ on InAlAs₂", "family": "amorphous insulators on silicon, germanium and other cubic channels", "design": {"channel": "InAlAs2", "host": "Ti", "guest": "Hf", "share": 0.5, "nitrogen": 0}, "what": "one cell of amorphous HfTiO₄", "formula": "Hf17Ti17O68", "method": "Quenched from the melt with the learned potential PET-MAD, which also gave the vibrations, and relaxed with its cell in r²SCAN (our DFT code). The gap with vibrations is from one snapshot, so its difference from the gap at rest is noisy. A gap is at Γ. It passes over one filled level for every 20 anions, and up to as many empty ones that are spread over fewer than ten atoms. The optical permittivity is from r²SCAN in VASP.", "check_against_measurements": {"summary": "This method failed its check, against internal photoemission from one group on 12 channels and photoemission from seven groups on silicon. Between channels, a change in the insulator's conduction edge over the channel's valence edge was 0.68 eV off (root mean square), where 0.5 was allowed and predicting no change gives 0.70. A change of insulator was 0.69 eV off for electrons, against 0.64, and 0.87 for holes, against 0.92. Without silica, both were about twice as far off as predicting no change. Against internal photoemission, the conduction edges of insulators other than silica lay 0.5 eV too low on silicon, on average, and 0.5 eV too high on germanium. Barriers for holes were 0.7 eV too high on average, and Al₂O₃'s and HfO₂'s on silicon 0.9 to 2.3 eV too high. Nine of the alloy channels weren't compared, SiGe among them. The channel's gap, which the barrier for electrons subtracts, is unchecked, as are the density, the permittivity and the bonds.", "properties": {}}, "caveats": ["By our own rule, a cell is partly crystallised if its cations' strongest Bragg peak is over half a perfect crystal's. Glassy ones have 0.15 to 0.4 of it, and some lie between.", "The hybrid's gaps of these glasses can miss those of real films by about 2 eV either way. Silica's is 9.9 eV against a measured 8.9 (Afanas'ev and Stesmans, 2000)."], "quench_ps": 14.1, "partly_crystallised": false, "density_g_cm3": 6.22, "optical_permittivity_zz": 4.417, "gap_ev": {"r2scan": 3.61, "hse06": 4.833, "dielectric_dependent_pbe0": 5.371, "dielectric_dependent_pbe0_with_vibrations": 5.045}, "cations": {"Hf": {"anions_around": 6.412, "median_bond_angstrom": 2.124}, "Ti": {"anions_around": 5.294, "median_bond_angstrom": 1.903}}, "largest_force_left_ev_angstrom": 0.055, "structure_from_learned_potential": {"lattice_angstrom": [[10.966, 0.0, 0.0], [0.0, 10.966, 0.0], [0.0, 0.0, 10.966]], "sites_fractional": [["O", 0.0055, 0.8922, 0.7978], ["Hf", 0.1527, 0.0666, 0.5855], ["Hf", 0.0722, 0.7714, 0.6466], ["O", 0.9822, 0.9229, 0.2868], ["Hf", 0.4963, 0.2318, 0.6514], ["O", 0.4249, 0.3387, 0.3297], ["O", 0.4996, 0.0229, 0.6841], ["Hf", 0.8347, 0.2841, 0.1619], ["O", 0.3631, 0.5632, 0.1736], ["O", 0.7359, 0.4319, 0.8498], ["Ti", 0.8571, 0.909, 0.1709], ["O", 0.6065, 0.6397, 0.6427], ["O", 0.2351, 0.2621, 0.9544], ["O", 0.3196, 0.0173, 0.5015], ["O", 0.5523, 0.8512, 0.8825], ["Ti", 0.9353, 0.5923, 0.1592], ["O", 0.8065, 0.094, 0.4518], ["O", 0.0085, 0.3066, 0.1108], ["Ti", 0.5891, 0.0092, 0.8316], ["O", 0.3628, 0.5695, 0.7081], ["O", 0.7713, 0.9047, 0.0135], ["Hf", 0.3818, 0.1547, 0.3508], ["O", 0.5166, 0.8012, 0.3328], ["O", 0.7636, 0.6936, 0.8571], ["O", 0.4721, 0.3825, 0.0195], ["O", 0.7219, 0.2852, 0.017], ["O", 0.0213, 0.9563, 0.0288], ["O", 0.5226, 0.1892, 0.4691], ["O", 0.3209, 0.0813, 0.8382], ["O", 0.8752, 0.7435, 0.1481], ["Ti", 0.1741, 0.3475, 0.5407], ["Ti", 0.3446, 0.6114, 0.5516], ["Ti", 0.8828, 0.9748, 0.8878], ["O", 0.6364, 0.193, 0.7755], ["O", 0.7458, 0.9711, 0.7928], ["O", 0.1744, 0.7732, 0.189], ["O", 0.0259, 0.9457, 0.5477], ["Ti", 0.1042, 0.2731, 0.2604], ["O", 0.9459, 0.2857, 0.3273], ["Hf", 0.1235, 0.4064, 0.0043], ["O", 0.8155, 0.4751, 0.1242], ["O", 0.1153, 0.1135, 0.7594], ["O", 0.2715, 0.5201, 0.9431], ["O", 0.4895, 0.5764, 0.42], ["O", 0.4018, 0.3228, 0.7879], ["Ti", 0.3667, 0.134, 0.0034], ["Hf", 0.1716, 0.9534, 0.8814], ["O", 0.0508, 0.6238, 0.7407], ["O", 0.2288, 0.7902, 0.9215], ["Ti", 0.7777, 0.2624, 0.8375], ["Hf", 0.5839, 0.3941, 0.4102], ["O", 0.0107, 0.4288, 0.5322], ["Ti", 0.6998, 0.5757, 0.7554], ["Ti", 0.4025, 0.4827, 0.8445], ["O", 0.6906, 0.2591, 0.2934], ["Hf", 0.6091, 0.7376, 0.4927], ["O", 0.3076, 0.9761, 0.2797], ["O", 0.9835, 0.3974, 0.8927], ["Ti", 0.6999, 0.0925, 0.3089], ["Ti", 0.3793, 0.9221, 0.6209], ["O", 0.2091, 0.7024, 0.5471], ["O", 0.5509, 0.5551, 0.8767], ["O", 0.2251, 0.9043, 0.6941], ["O", 0.1526, 0.3685, 0.7154], ["Ti", 0.6711, 0.7723, 0.9639], ["Hf", 0.1372, 0.9478, 0.1792], ["O", 0.769, 0.4061, 0.457], ["O", 0.27, 0.4677, 0.499], ["Hf", 0.9825, 0.4588, 0.7257], ["O", 0.265, 0.0048, 0.0444], ["Ti", 0.444, 0.9066, 0.227], ["Hf", 0.5161, 0.6392, 0.2312], ["O", 0.5378, 0.0453, 0.2688], ["Hf", 0.6433, 0.4591, 0.0219], ["Hf", 0.873, 0.5654, 0.463], ["Hf", 0.8795, 0.262, 0.5028], ["O", 0.8321, 0.5484, 0.6532], ["O", 0.7256, 0.6422, 0.3886], ["O", 0.9401, 0.7354, 0.5169], ["O", 0.0797, 0.5786, 0.0692], ["Hf", 0.8716, 0.9045, 0.4523], ["O", 0.5774, 0.4635, 0.2143], ["O", 0.7208, 0.8667, 0.5395], ["Ti", 0.3914, 0.3857, 0.1706], ["O", 0.9731, 0.5604, 0.3114], ["O", 0.4225, 0.7815, 0.1187], ["O", 0.2942, 0.2153, 0.6169], ["O", 0.1201, 0.1234, 0.2237], ["Hf", 0.252, 0.6798, 0.0616], ["O", 0.4345, 0.7827, 0.562], ["O", 0.8597, 0.2935, 0.6891], ["O", 0.8812, 0.1377, 0.896], ["O", 0.3764, 0.1992, 0.1625], ["O", 0.52, 0.0794, 0.9739], ["O", 0.2189, 0.248, 0.3958], ["O", 0.6327, 0.6548, 0.082], ["Ti", 0.2369, 0.2305, 0.7877], ["O", 0.7503, 0.9095, 0.2981], ["O", 0.2173, 0.3803, 0.1747], ["O", 0.0472, 0.2009, 0.5381], ["O", 0.8101, 0.0949, 0.1803], ["O", 0.5559, 0.3867, 0.591]]}, "structure_after_r2scan": {"lattice_angstrom": [[10.814, -0.158, 0.001], [-0.158, 10.975, 0.281], [0.001, 0.281, 11.112]], "sites_fractional": [["O", 0.9747, 0.8877, 0.8193], ["Hf", 0.1368, 0.0739, 0.6065], ["Hf", 0.07, 0.7773, 0.6746], ["O", 0.9909, 0.9281, 0.2973], ["Hf", 0.4805, 0.2141, 0.6428], ["O", 0.4365, 0.3158, 0.3265], ["O", 0.4597, 0.9881, 0.6851], ["Hf", 0.8413, 0.2804, 0.1561], ["O", 0.3651, 0.5546, 0.1758], ["O", 0.7475, 0.4386, 0.83], ["Ti", 0.8664, 0.9078, 0.1697], ["O", 0.5691, 0.6238, 0.6134], ["O", 0.2455, 0.2688, 0.9505], ["O", 0.2723, 0.007, 0.4942], ["O", 0.505, 0.831, 0.8768], ["Ti", 0.9403, 0.5917, 0.1624], ["O", 0.8086, 0.0919, 0.4545], ["O", 0.022, 0.2773, 0.1144], ["Ti", 0.5262, 0.9946, 0.838], ["O", 0.364, 0.6102, 0.7547], ["O", 0.758, 0.8862, 0.0261], ["Hf", 0.3889, 0.125, 0.3396], ["O", 0.5506, 0.7993, 0.2875], ["O", 0.7434, 0.708, 0.8167], ["O", 0.4755, 0.3869, 0.0049], ["O", 0.7258, 0.2868, 0.007], ["O", 0.0056, 0.958, 0.0529], ["O", 0.4875, 0.1338, 0.4863], ["O", 0.3913, 0.1252, 0.8401], ["O", 0.8882, 0.7451, 0.1623], ["Ti", 0.1769, 0.3768, 0.5482], ["Ti", 0.3725, 0.6317, 0.6007], ["Ti", 0.845, 0.9673, 0.893], ["O", 0.6215, 0.1798, 0.7723], ["O", 0.6952, 0.9489, 0.8213], ["O", 0.1716, 0.7795, 0.1859], ["O", 0.0033, 0.9508, 0.5773], ["Ti", 0.116, 0.2724, 0.2691], ["O", 0.9505, 0.2802, 0.3238], ["Hf", 0.1236, 0.4002, 0.0045], ["O", 0.823, 0.4718, 0.1203], ["O", 0.1303, 0.1167, 0.7863], ["O", 0.2706, 0.5217, 0.9546], ["O", 0.5604, 0.5753, 0.3779], ["O", 0.4, 0.3522, 0.7614], ["Ti", 0.365, 0.1324, 0.0072], ["Hf", 0.1343, 0.95, 0.8977], ["O", 0.0329, 0.6221, 0.7594], ["O", 0.2059, 0.7923, 0.9299], ["Ti", 0.7617, 0.2566, 0.8264], ["Hf", 0.6043, 0.3965, 0.3857], ["O", 0.0202, 0.4508, 0.5515], ["Ti", 0.6845, 0.5796, 0.7309], ["Ti", 0.4033, 0.4787, 0.8611], ["O", 0.7041, 0.2578, 0.2946], ["Hf", 0.6147, 0.7428, 0.4626], ["O", 0.3352, 0.9559, 0.2528], ["O", 0.9755, 0.3882, 0.9031], ["Ti", 0.7132, 0.0832, 0.3112], ["Ti", 0.3422, 0.8971, 0.599], ["O", 0.2367, 0.7429, 0.599], ["O", 0.5611, 0.5514, 0.863], ["O", 0.207, 0.9215, 0.7172], ["O", 0.1428, 0.3745, 0.7341], ["Ti", 0.6536, 0.7768, 0.9291], ["Hf", 0.1449, 0.9525, 0.1971], ["O", 0.7857, 0.4202, 0.4418], ["O", 0.2967, 0.4975, 0.5445], ["Hf", 0.9596, 0.4577, 0.7375], ["O", 0.2322, 0.0285, 0.0358], ["Ti", 0.4726, 0.9131, 0.1794], ["Hf", 0.5268, 0.638, 0.2015], ["O", 0.548, 0.047, 0.2744], ["Hf", 0.6555, 0.4586, 0.0062], ["Hf", 0.8992, 0.5739, 0.4624], ["Hf", 0.8756, 0.2595, 0.4944], ["O", 0.8207, 0.5567, 0.6387], ["O", 0.785, 0.6994, 0.3995], ["O", 0.9808, 0.733, 0.5245], ["O", 0.0808, 0.5685, 0.0736], ["Hf", 0.8754, 0.8809, 0.4581], ["O", 0.5807, 0.4539, 0.189], ["O", 0.7194, 0.8595, 0.5474], ["Ti", 0.4038, 0.3792, 0.1678], ["O", 0.9887, 0.5509, 0.3086], ["O", 0.4205, 0.7734, 0.1028], ["O", 0.2816, 0.2222, 0.6148], ["O", 0.1855, 0.1236, 0.2855], ["Hf", 0.2478, 0.6788, 0.0665], ["O", 0.4403, 0.7927, 0.5191], ["O", 0.8486, 0.2928, 0.6815], ["O", 0.8588, 0.1276, 0.8832], ["O", 0.3983, 0.2001, 0.1499], ["O", 0.492, 0.0141, 0.0224], ["O", 0.1915, 0.3434, 0.3952], ["O", 0.643, 0.6522, 0.0546], ["Ti", 0.2414, 0.2531, 0.7866], ["O", 0.7592, 0.9162, 0.3029], ["O", 0.2274, 0.3657, 0.1655], ["O", 0.0447, 0.2152, 0.5458], ["O", 0.8151, 0.0955, 0.1739], ["O", 0.5655, 0.35, 0.5567]]}, "run_times": ["r²SCAN and HSE06 on the channel's crystal in our DFT code (8 atoms): 322 s on 16 vCPUs (Intel Xeon).", "melt, quench and vibrations of the glass with PET-MAD, 6 runs (102 atoms): 2,140 to 2,190 s each on 4 vCPUs (AMD EPYC).", "r²SCAN relaxation of the glass in our DFT code, 6 runs (102 atoms): 198 to 529 s each on 16 vCPUs (AMD EPYC, Intel Xeon).", "levels of the glass in our DFT code, once with HSE06 and twice with dielectric-dependent PBE0, 6 runs (102 atoms): 435 to 1,007 s each on 16 vCPUs (AMD EPYC, Intel Xeon).", "melt and quench of the insulator on the channel with PET-MAD, 10 runs (238 atoms): 1,167 to 1,710 s each on 16 vCPUs (AMD EPYC).", "r²SCAN relaxation of the stack in our DFT code, 10 runs (238 atoms): 309 to 554 s each on 16 vCPUs (AMD EPYC, Intel Xeon)."]}